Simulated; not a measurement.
{"formula": "Sr6In2NF", "space_group": "Fm-3m", "property": "magnetic moments under pressure", "method": {"name": "r²SCAN+rVV10, from cells of slightly less and more volume with the shape and atoms relaxed, at 0 K", "program": "dft", "known_error": "In our tests of r²SCAN on three strongly magnetic metals, the net moment's fall with pressure was within 12% of the measured one in two of them, but three times too small in YFe₂, and in 29 crystals whose d ln m/d ln V was 1 or more, another meta-GGA found no magnetic order in half, and typically differed by a factor of two in the rest."}, "caution": "The crystal's structure or ground state is in some doubt; see the notes after the results.", "structure": {"cell": {"a": 10.52}, "sites": [["Sr", "24e", 0.2413, 0, 0], ["In", "8c", 0.25, 0.25, 0.25], ["N", "4a", 0, 0, 0], ["F", "4b", 0.5, 0.5, 0.5]], "relaxed_in": "r²SCAN+rVV10", "starting_structure": "a calculated one from the Materials Project"}, "values": {"log_moment_slope_with_log_volume": 0.53, "hydrostatic_bulk_modulus_GPa": 36.0}, "ground_state": {"method": "r²SCAN+rVV10", "program": "dft", "energy_above_hull_meV_per_atom": 0, "magnetic_order": "antiferromagnetic"}, "notes_on_the_results": {"notes": ["With 2% less and more volume (steps of 0.02 in ln V), and the shape and atoms relaxed, in the same magnetic order, the pressure changes by +0.75 and −0.69 GPa, which is a bulk modulus of 36.0 GPa.", "The integral of the spin density's size, which is 0.17 μB per atom, changes by −1.08% when squeezed and by +1.04% when stretched, so d ln m/d ln V is 0.53.", "The remaining notes are on the crystal's structure and ground state.", "DFT often gives a metal weak moments that the real one lacks, so this one's may not be real.", "In its magnetic order, a distortion strains the crystal by up to 1.9% and shifts atoms by up to 0.03 Å, which is averaged out in the structure that is given."]}, "run_times": {"this_property": ["r²SCAN+rVV10 relaxation in a fixed cell, 5 runs (40 atoms, 100 k-points, spin-polarised): from 1.7 min (2 steps) to 3.7 min (3 steps) on 16 vCPUs (Intel Xeon), summing to 14 min."]}}